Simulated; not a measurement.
{"film": "amorphous In–Ga–Zn oxide (In:Ga:Zn = 3:1:2)", "defect": "one added H", "method": "Plane-wave PAW DFT in VASP 6.6.1, with the potentials In_d, Ga_d_GW, Zn, O and H, at 450 eV, in a periodic amorphous cell of about 72 metal atoms, made self-consistent at the one k-point (¼, ¼, ¼). Each run begins with a rough one in PBEsol, which in a charged cell gives a BRMIX warning, as it starts from neutral atoms. Every run is a single point at a structure that r²SCAN relaxed in our DFT code, in a cell that a learned potential had quenched. A defect's structure is a minimum from a search about one site. It needn't be the lowest there, nor its charge the stable one. The cell has one defect for about 100 O, and a uniform background cancels any charge. Its O are matched to the perfect film's by the least movement, which also names any vacant site, and a distance from the defect is from the nearest of that site and its H. The O K edge is the absorption of X-rays by one O's 1s electron, in the dipole approximation, as the mean of three polarisations. The cell is made self-consistent, without spin, with a whole 1s electron or half of one taken from that O and from the cell, in the meta-GGA r²SCAN or LAK. With that density held, the empty levels are found at four special k-points. A line's energy is its level, plus the cost in total energy of the whole hole in the same functional, plus one constant for each method, which puts crystalline ZnO's highest peak at 537.6 eV, the median of seven published spectra, which span 1.1 eV. Lines are Gaussians, 1 eV wide at half height, and there are no vibrations or excitations of a second electron. Everything is for 528 to 548 eV. The edge is where the cross-section first reaches 0.25 Mb, the mean energy is weighted by it, and a peak is a maximum that stands out by 3% of the highest. An initial-state shift is the depth of r²SCAN's 1s level with no hole, less the mean in the perfect cell. For that, the levels of the half of the atoms that lie furthest from the defect are aligned with the perfect cell's. The O is the hydroxyl's, or at a vacancy the one within 4 Å whose level the vacancy changes most, up or down. It's compared with the O at the same site of the perfect film. A film's spectrum would be the mean over all its O. The initial-state shifts aren't corrected for the charged defect's periodic images or background. In, Ga and Zn count as bonded to O within 2.65, 2.35 and 2.5 Å, and to H within 2.45, 2.2 and 2.25, and H to O within 1.3.", "film's_making": "The film is modelled by 7 cubic, periodic and stoichiometric cells of 168 atoms, with no surface and no hydrogen of their own. A learned potential cooled each from a melt, at 10 K/ps from 1,900 to 700 K, at no pressure. 1 more of this film's cells was dropped for beginning to crystallise. r²SCAN relaxed the cells to zero pressure, though a cube keeps a shear stress of about 1 GPa, and aged them: it put a vacancy (neutral, and +2) or a proton at each O, or a hydride beside each metal atom, relaxed, undid that and relaxed again, and kept any form that was over 0.04 eV lower with no O–O or metal–metal bond. A wider search can still find lower ones. A sputtered or ALD film isn't made so, and its structure may differ.", "known_errors": "At three sites in r²SCAN with a whole hole, a 3×3×3 mesh in place of the four k-points changed the cross-section by 1% on average, and moved the edge and peaks by at most 0.1 eV, though a faint peak can come or go. No larger cell was tried, and no second code has repeated a spectrum.", "lab_check": "Six measured peaks of crystalline β-Ga₂O₃, In₂O₃ and Mg(OH)₂ were compared with our nearest ones. On the scale that we had fixed beforehand, from the highest peaks of ZnO and MgO, r²SCAN's with a whole hole were 1.0 eV off on average, or 30% of the peaks' spacing, which misses our bar of 15%. That matched different peaks of MgO, so after seeing the spectra we set the scale here on ZnO alone. On it the miss is 0.5 eV (15%) with a whole hole in either functional, which is no fresh test. Half a hole does as well on the oxides, but gives no separate first peak in the hydroxide. The heights weren't checked, and we found no measured spectrum of a film like these or of a defect.", "series": "O K edges: added H atoms in amorphous In–Ga–Zn oxide (In:Ga:Zn = 3:1:2)", "cell": {"name": "cell 3, site 82", "atoms_with_no_defect": "In36 Ga12 Zn24 O96", "side_Å": 13.04, "film's_density_g/cm³": 6.19}, "charge": "+1", "hydrogen_is": "a hydroxyl", "atoms_within_4_Å_of_the_defect_or_described_below,_by_their_numbers_in_this_cell,_xyz_in_Å": "H 168: 0.00 0.00 0.00; O 100: 0.15 -0.87 0.45; O 125: 0.48 1.34 -0.96; In 26: 2.25 -0.72 0.25; In 11: -1.11 -2.26 -0.57; In 15: -1.36 1.54 -1.83; O 93: -1.70 -0.89 -2.02; O 97: 2.17 1.00 1.49; In 35: 0.99 2.61 0.63; O 103: -2.46 1.61 0.09; O 144: -2.59 -1.58 0.79; O 82: 2.82 -0.10 -1.58; In 20: -1.32 -1.83 2.52; In 18: 1.67 1.11 -2.80; Zn 57: 1.46 0.42 3.20; Zn 61: -3.58 -0.05 0.17; O 116: -0.40 -3.38 1.27; O 138: 0.53 -1.23 3.42; O 92: -2.24 0.10 3.02; O 164: -0.28 3.00 2.31; O 152: 0.24 -3.10 -2.20; O 76: 2.49 -2.94 -0.50", "O": "atom 100", "is": "a hydroxyl's O", "neighbours_(and_how_many_O_each_metal_has)": "In at 2.11 Å (5 O), In at 2.14 Å (6 O); H at 0.988 Å", "from_the_defect_Å": 0.99, "in_the_perfect_film": "In at 2.05 Å (5 O), In at 2.08 Å (5 O), In at 2.31 Å (6 O), In at 2.56 Å (6 O)", "moved_from_there_Å": 1.13, "initial-state_shift_in_r²SCAN_eV": 0.44, "of_which_the_change_from_the_perfect_film_eV": 0.41, "absorption_in_the_perfect_film": {"cross-section_in_Mb_at_every_0.5_eV_from_528_eV": {"r²SCAN, whole hole": "0.00 0.00 0.00 0.00 0.01 0.04 0.11 0.25 0.52 0.97 1.34 1.19 0.89 0.67 0.50 0.48 0.52 0.61 0.68 0.64 0.55 0.49 0.49 0.47 0.42 0.40 0.40 0.40 0.42 0.43 0.38 0.32 0.33 0.38 0.41 0.41 0.38 0.36 0.37 0.39 0.42", "r²SCAN, half a hole": "0.00 0.00 0.00 0.01 0.03 0.07 0.15 0.29 0.51 0.94 1.32 1.32 1.15 0.83 0.64 0.62 0.68 0.82 0.87 0.77 0.65 0.63 0.61 0.55 0.52 0.50 0.49 0.50 0.52 0.47 0.39 0.38 0.42 0.45 0.46 0.43 0.40 0.40 0.40 0.42 0.48", "LAK, whole hole": "0.00 0.00 0.00 0.00 0.01 0.05 0.12 0.27 0.54 0.99 1.31 1.14 0.87 0.68 0.50 0.45 0.49 0.58 0.63 0.59 0.51 0.47 0.47 0.45 0.41 0.40 0.39 0.39 0.42 0.42 0.37 0.33 0.33 0.37 0.40 0.40 0.36 0.35 0.36 0.38 0.42"}, "peaks_in_eV_(and_Mb)": {"r²SCAN, whole hole": "533.1 (1.35), 537.0 (0.68), 545.2 (0.41)", "r²SCAN, half a hole": "533.2 (1.36), 536.9 (0.87), 544.8 (0.46)", "LAK, whole hole": "533.0 (1.31), 537.0 (0.63), 545.2 (0.40)"}, "edge_eV": {"r²SCAN, whole hole": 531.49, "r²SCAN, half a hole": 531.38, "LAK, whole hole": 531.45}, "mean_energy_eV": {"r²SCAN, whole hole": 538.23, "r²SCAN, half a hole": 538.23, "LAK, whole hole": 538.19}}, "absorption_with_the_defect": {"cross-section_in_Mb_at_every_0.5_eV_from_528_eV": {"r²SCAN, whole hole": "0.00 0.00 0.00 0.00 0.00 0.00 0.00 0.01 0.03 0.09 0.20 0.35 0.51 0.67 0.79 0.81 0.81 0.88 1.03 1.13 1.07 1.08 1.09 0.97 0.77 0.65 0.62 0.59 0.51 0.42 0.40 0.41 0.37 0.34 0.35 0.35 0.36 0.37 0.36 0.34 0.35", "r²SCAN, half a hole": "0.00 0.00 0.00 0.00 0.00 0.00 0.01 0.02 0.06 0.12 0.21 0.31 0.44 0.61 0.74 0.72 0.66 0.72 0.83 0.85 0.88 1.02 1.19 1.18 1.00 0.89 0.97 0.99 0.80 0.67 0.62 0.54 0.47 0.46 0.44 0.44 0.45 0.43 0.40 0.39 0.43", "LAK, whole hole": "0.00 0.00 0.00 0.00 0.00 0.00 0.00 0.01 0.03 0.08 0.18 0.32 0.47 0.64 0.80 0.87 0.88 0.89 0.99 1.12 1.06 1.04 1.04 0.95 0.77 0.62 0.58 0.55 0.51 0.44 0.39 0.41 0.39 0.35 0.35 0.35 0.36 0.37 0.36 0.34 0.34"}, "peaks_in_eV_(and_Mb)": {"r²SCAN, whole hole": "537.4 (1.13)", "r²SCAN, half a hole": "535.1 (0.74), 539.2 (1.22), 541.3 (1.01)", "LAK, whole hole": "537.5 (1.12)"}, "edge_eV": {"r²SCAN, whole hole": 533.17, "r²SCAN, half a hole": 533.23, "LAK, whole hole": 533.26}, "mean_energy_eV": {"r²SCAN, whole hole": 539.36, "r²SCAN, half a hole": 539.94, "LAK, whole hole": 539.37}}, "change_from_the_perfect_film_eV": {"edge": {"r²SCAN, whole hole": 1.67, "r²SCAN, half a hole": 1.85, "LAK, whole hole": 1.81}, "mean energy": {"r²SCAN, whole hole": 1.13, "r²SCAN, half a hole": 1.71, "LAK, whole hole": 1.18}}, "run_times": ["r²SCAN ground state, with core levels and field gradients, in VASP, 2 runs (168 to 169 atoms): 530 to 662 s each on 16 vCPUs (AMD EPYC, Intel Xeon).", "r²SCAN single point with a core hole, and its absorption at that density, in VASP, 2 runs (168 to 169 atoms): 1,372 to 1,447 s each on 16 vCPUs (AMD EPYC, Intel Xeon).", "r²SCAN single point with half a core hole, and its absorption at that density, in VASP, 2 runs (168 to 169 atoms): 2,036 to 2,091 s each on 16 vCPUs (AMD EPYC).", "LAK single point with a core hole, and its absorption at that density, in VASP, 2 runs (168 to 169 atoms): 1,500 to 1,545 s each on 16 vCPUs (Intel Xeon).", "LAK ground state, with core levels and field gradients, in VASP, 2 runs (168 to 169 atoms): 770 to 843 s each on 16 vCPUs (AMD EPYC, Intel Xeon)."]}